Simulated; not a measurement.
{"formula": "RhCu5Au4", "space_group": "P4/mmm", "property": "Mössbauer parameters", "of": {"nucleus": "197Au"}, "method": {"name": "r²SCAN", "program": "dft", "known_error": "Those of linear gold(I) were 11 to 38% too small, and those of square-planar gold(III) up to 1.9 mm/s off, most of all where the measured one is near zero. These runs use the DFT code's usual PAW data, as the ground state did."}, "notes": ["The hyperfine field rests on the calculated magnetic order, leaves out its orbital and dipolar parts, which can be as large, and isn't given as a value. It has hardly been tested at this nucleus, and may be several times off.", "Spin–orbit coupling is left out, which can move the gradients at and beside Au. In our tests it moved some heavy elements' by next to nothing, and Bi's in Bi₂Se₃ by over half.", "The gradients are those of the magnetic state, whose order, uneven filling of the orbitals or slight distortion can give a site a gradient or an asymmetry that the structure's symmetry forbids.", "The remaining notes are on the crystal's structure and ground state.", "The magnetic orders were compared without spin–orbit coupling, which is strong on Rh, and can change which is lowest.", "r²SCAN can give a metal moments that are too large, or that the real one lacks, and can choose the wrong order."], "caution": "Some of these results are doubtful; see the notes after them.", "structure": {"cell": {"a": 2.826, "c": 17.736}, "sites": [["Rh", "1a", 0, 0, 0], ["Cu", "1d", 0.5, 0.5, 0.5], ["Cu", "2h", 0.5, 0.5, 0.0916], ["Cu", "2h", 0.5, 0.5, 0.2953], ["Au", "2g", 0, 0, 0.1932], ["Au", "2g", 0, 0, 0.3978]], "relaxed_in": "r²SCAN", "starting_structure": "a calculated one from the Alexandria database"}, "values": {"sites": {"Au1": {"isomer_shift_mm_per_s": null, "quadrupole_splitting_mm_per_s": 0.51, "Vzz_1e21_V_per_m2": 4.79, "asymmetry": 0, "Vzz_axis": "along c", "contact_hyperfine_field_T": null}, "Au2": {"isomer_shift_mm_per_s": null, "quadrupole_splitting_mm_per_s": 0.79, "Vzz_1e21_V_per_m2": 7.43, "asymmetry": 0, "Vzz_axis": "along c", "contact_hyperfine_field_T": null}}}, "ground_state": {"method": "r²SCAN", "program": "dft", "energy_above_hull_meV_per_atom": 29, "magnetic_order": "antiferromagnetic", "kind_of_order_is_decided_in_this_method": false}, "notes_on_the_results": {"notes": ["The parameters are for atoms at rest. Velocities are for the γ ray of 77.3 keV. The splitting has the sign of eQVzz, for the ground level's tabulated quadrupole moment Q of +547 mb (Stone, IAEA, INDC(NDS)-0833, 2021). A site's number counts its element's sites in the structure's order.", "At Au1 the isomer shift comes out as +1.31 mm/s.", "At Au1, a coarser mesh of k-points changes the quadrupole splitting by 0.04 mm/s.", "At Au1 the calculation gives a contact hyperfine field of size 5.7 T.", "At Au2 the isomer shift comes out as +1.46 mm/s.", "At Au2 the calculation gives a contact hyperfine field of size 1.3 T.", "By Löwdin's projections in the DFT code, Au1's d orbitals hold 9.75 electrons, and dxy + dx²−y² − (dxz + dyz)/2 − dz² is −0.01, with z along the axis of Vzz; Au2's d orbitals hold 9.75 electrons, and dxy + dx²−y² − (dxz + dyz)/2 − dz² is −0.02, with z along the axis of Vzz. These counts move charge from anions to cations, so they compare only between sites with like neighbours, and to about 0.03 electron. A positive imbalance makes Vzz more positive, but uneven p orbitals, which aren't counted, often outweigh it.", "The isomer shift is against a source in Pt, from the density at the nucleus by a straight line that is fitted to the measured shifts of 12 sites. It misses those by nearly a fifth of their range, so the shift isn't given as a value.", "The remaining notes are on the crystal's structure and ground state.", "The magnetic order is undecided, since the lowest states are too close to rank with confidence."]}, "run_times": {"this_property": ["r²SCAN single point with electric field gradients (20 atoms, 648 k-points, spin-polarised): 1.7 min on 16 vCPUs (Intel Xeon).", "r²SCAN single point with electric field gradients on a coarser k-mesh as a check (20 atoms, 324 k-points, spin-polarised): 51 s on 16 vCPUs (Intel Xeon).", "r²SCAN single point (20 atoms, 288 k-points, spin-polarised): 82 s on 16 vCPUs (AMD EPYC).", "Together these used 62 vCPU-minutes."]}}